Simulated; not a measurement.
{"formula": "C10H8N6", "space_group": "P2_1/c", "property": "relaxed structure and formation energy", "method": {"name": "r²SCAN+rVV10", "program": "dft", "known_error": "On molecular and organic crystals with hydrogen in our tests, none with a Hubbard U, it put 14 formation energies 0.1 eV per atom below their measured enthalpies, and made volumes 5% too small, on average. Its competing phases and elements may have used any of our builds. Put on one zero, their energies agreed within 0.13 meV per atom in nine of ten, but about one magnetic run in fifty ended in another state."}, "notes": ["The hull is built from a list of measured and predicted phases of these elements, in the same method. Most of those were relaxed by a learned potential and then loosely by DFT, which in a few left the potential's cell as it was.", "The formation energy leaves out zero-point energy, which matters with so much hydrogen.", "The cohesive energy is relative to free atoms, and not to free molecules.", "An organic compound can lie far above the hull and still keep, since its bonds change only over high barriers.", "The groups are judged by their atoms' distances, and leave out bonds to metals.", "A label such as C1 counts that element's sites, in the structure's order.", "The formation energy is relative to graphite, H₂ molecules and N₂ molecules.", "Our list of phases has no other structure of this formula, so none was compared.", "In a crystal of molecules, the gap in r²SCAN+rVV10 was typically 35 to 45% narrower than by G₀W₀ in our tests."], "values": {"formation_energy_eV_per_atom": 0.093, "energy_above_hull_meV_per_atom": 273, "cohesive_energy_eV_per_atom": 5.1, "band_gap_eV": 3.11, "gap_is_direct": false, "least_direct_gap_eV": 3.42, "density_g_per_cm3": 1.54, "volume_Å3_per_atom": 9.53, "magnetic_order": "none", "covalent_groups_of_non_metals_per_formula_unit": {"C10H8N6": 1}, "dimensions_of_bonding": 0, "is_polar": false, "nearest_neighbours_Å": {"C–H": 1.08, "C–N": 1.15}, "neighbours": {"C1": "2 N at 1.33 and 1.37 Å and 1 C at 1.44 Å", "C2 and C3": "1 H at 1.08 Å, 1 C at 1.37 Å and 1 N at 1.37 Å (C–C–N 106 to 110°)", "C4": "2 H at 1.09 Å (109° apart), 1 N at 1.45 Å and 1 C at 1.46 Å (N–C–C 111°)", "C5": "1 N at 1.15 Å and 1 C at 1.46 Å (N–C–C 179°)", "H1, H2, H3 and H4": "1 C at 1.08 to 1.09 Å", "N1": "3 C (2 at 1.37 and 1 at 1.45 Å)", "N2": "2 C at 1.33 and 1.37 Å (106° apart)", "N3": "1 C at 1.15 Å"}, "lowest_mixture_of_other_formulas": [{"formula": "C3H6N6", "space_group": "P2_1/c", "share_of_atoms": 0.521, "formation_energy_eV_per_atom": -0.23}, {"formula": "C", "share_of_atoms": 0.312}, {"formula": "NH3", "space_group": "P2_13", "share_of_atoms": 0.167, "formation_energy_eV_per_atom": -0.365, "structure_is_from": "the Materials Project"}], "energy_above_that_mixture_meV_per_atom": 273}, "measured": ["Measured at 288 K: a = 7.104 Å, b = 5.259 Å, c = 13.421 Å and β = 99.65° (Secondo et al., Acta Crystallographica C, 1996; COD 2005500). The relaxed volume is 7.4% smaller. In the measured cell, the relaxed fractional coordinates put every atom but H within 0.11 Å of its measured place, and every H within 0.30 Å. A measured place of H is often rough, above all where it was found with X-rays, which hardly see H and put it too near the atom that it is bonded to.", "Measured: volume 10.30 Å³/atom (288 K, diffraction)."], "structure": {"cell": {"a": 6.979, "b": 5.158, "c": 12.932, "beta": 100.56}, "sites": [["C", "4e", 0.0095, 0.1017, 0.4631], ["C", "4e", 0.0732, 0.5839, 0.6526], ["C", "4e", 0.1241, 0.1223, 0.8653], ["C", "4e", 0.3498, 0.7217, 0.0815], ["C", "4e", 0.4377, 0.0138, 0.6313], ["H", "4e", 0.1679, 0.0479, 0.2026], ["H", "4e", 0.2314, 0.0181, 0.831], ["H", "4e", 0.3654, 0.7211, -0.0008], ["H", "4e", 0.4256, 0.6101, 0.6209], ["N", "4e", 0.1456, 0.7409, 0.0898], ["N", "4e", 0.1748, 0.1828, 0.437], ["N", "4e", 0.506, 0.2, 0.6714]], "relaxed_in": "r²SCAN+rVV10", "before_relaxation": {"source": "a measured one from the Crystallography Open Database", "space_group": "P2_1/c", "cell": {"a": 7.104, "b": 5.259, "c": 13.421, "beta": 99.65}, "sites": [["C", "4e", 0.0101, 0.0988, 0.4633], ["C", "4e", 0.068, 0.6032, 0.6515], ["C", "4e", 0.1231, 0.1369, 0.8671], ["C", "4e", 0.3438, 0.7076, 0.0829], ["C", "4e", 0.4292, 0.0253, 0.6314], ["H", "4e", 0.1385, 0.0088, 0.2005], ["H", "4e", 0.2098, 0.0376, 0.8354], ["H", "4e", 0.363, 0.7117, 0.0138], ["H", "4e", 0.4073, 0.6474, 0.6166], ["N", "4e", 0.142, 0.7278, 0.0899], ["N", "4e", 0.1729, 0.1772, 0.4387], ["N", "4e", 0.4958, 0.2047, 0.6692]]}}, "notes_on_the_results": {"notes": ["DFT reaches this structure both by itself and after a learned potential has taken the relaxation's first steps. No distortion of lower symmetry was looked for, except any that an order of spins or orbitals brings, so the crystal may be unstable against one.", "Its volume ends 7% smaller than in the measured structure from which it began. The calculation leaves out thermal and zero-point expansion.", "The strongest bonds, judged by their lengths, form separate C₁₀H₈N₆ groups, and the shortest contact between those is H–N at 2.25 Å. Between atoms other than H it is C–N at 2.99 Å.", "The relaxed crystal is itself among the listed phases, and the Materials Project or the COD lists a sample in its space group.", "No moments survive from a start with parallel spins.", "The band gap is indirect, from the zone-boundary point k = (0.5, 0, 0) to a point near k = (0.48, 0.46, 0.05). The least direct gap lies at a point near k = (0.49, 0.27, −0.04). Here k is in the reciprocal axes of the conventional cell."]}, "run_times": {"relaxation_and_ground_state": ["The learned potential PET-MAD, first guess at the structure, which DFT may not use (48 atoms): 27 s on 4 vCPUs (AMD EPYC).", "r²SCAN+rVV10 single point, 2 runs (48 atoms, 24 k-points, spin-polarised): 8 to 19 s each on 16 vCPUs (Intel Xeon).", "r²SCAN+rVV10 relaxation, 4 runs (48 atoms): from 9 s (24 k-points, 2 steps) to 42 s (24 k-points, 14 steps) on 16 vCPUs (Intel Xeon), summing to 85 s.", "r²SCAN+rVV10 single point with band energies, 3 runs (48 atoms, 24 k-points): from 12 s (bands at 38 k-points) to 17 s (bands at 74 k-points) on 16 vCPUs (Intel Xeon), summing to 43 s.", "Together these used 43 vCPU-minutes."]}}